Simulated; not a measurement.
{"formula": "Mg2PdSn2", "space_group": "I4_1/amd", "property": "optical response and colour of a metal", "method": {"name": "r²SCAN", "program": "dft", "known_error": "In our tests on 21 metals, its reflectance near 633 nm missed the measured one by 4 percentage points in the median, but by 19 to 28 in copper, TiN and AuAl₂, and in an earlier test by 38 in VN."}, "notes": ["The spectrum is that of independent particles, without local fields or spin–orbit coupling. The free electrons' damping isn't calculated, but taken as 0.1 eV. The transitions between bands are smeared by 0.1 eV, and their lifetimes, which would smooth peaks and dips, are left out.", "A reflectance is a flat surface's at normal incidence, and the colour is that of its mirror reflection in daylight. They and ε are means over polarisations. The film is free-standing and has that mean ε, and the sunlight is AM1.5G. The sphere is far smaller than the wavelength, and a value for a range is a mean over photon energy.", "The lowest plasmon is taken as the first energy at which ε₁ rises through zero with an ε₂ under 2, or under 5 if that zero is sharp. The strongest peak of energy loss can lie far higher. Over 8 eV ε₁ often grazes zero, so the plasmon can be many eV wide, and another zero could have counted. Its energy hasn't been tested against measurement.", "The remaining notes are on the crystal's structure and ground state.", "r²SCAN puts grey tin, the reference for Sn, about 0.1 eV per atom too far below white tin, the metal (against the real difference in Mehl et al., arXiv:2010.07168). So a metal's formation energy can be about 0.1 eV too high for each Sn atom, as our fit to measured intermetallics also finds, with a wide scatter. That changes its energy above the hull only where elemental Sn is a competing phase."], "caution": "The crystal's structure or ground state is in some doubt; see the notes after the results.", "values": {"unscreened_plasma_energy_of_free_electrons_eV": 3.17, "least_unscreened_plasma_energy_over_polarisations_eV": 2.64, "polarisation_of_plasmon_and_onset": "across c", "lowest_plasmon_eV": 13.41, "interband_onset_eV": null, "reflectance_percent": {"450 nm": 58, "550 nm": 59, "633 nm": 60, "650 nm": 58}, "permittivity_at_633_nm": {"ε1": 12, "ε2": 37}, "interband_ε2": {"0.5 eV": 46, "0.75 eV": 31, "1 eV": 21, "1.25 eV": 16, "1.5 eV": 17, "2 eV": 37, "3 eV": 24, "5 eV": 6.1}, "colour_CIELAB": {"L*": 81, "a*": 1, "b*": 1, "C*": 1}, "sunlight_absorbed_by_an_opaque_piece_percent": 44, "daylight_through_a_10_nm_film_percent": 14, "width_of_hyperbolic_range_eV": 0.0, "absorption_of_a_small_sphere_in_water_um2_per_um3": {"400 to 700 nm": 9.3, "700 to 1350 nm": 4.5}, "mean_interband_ε2_from_800_to_2500_nm": 24}, "structure": {"origin_choice": 2, "cell": {"a": 4.672, "c": 19.658}, "sites": [["Mg", "8e", 0, 0.25, 0.0527], ["Pd", "4a", 0, 0.75, 0.125], ["Sn", "8e", 0, 0.25, 0.2009]], "relaxed_in": "r²SCAN", "starting_structure": "a guess, made by putting other elements into another crystal's structure, and relaxing or resizing it with learned potentials"}, "ground_state": {"method": "r²SCAN", "program": "dft", "energy_above_hull_meV_per_atom": 19, "magnetic_order": "none"}, "notes_on_the_results": {"notes": ["The free electrons' plasma energy is 3.17 eV (3.4 across c and 2.6 along c). The plasmon is given for light polarised across c, where the crystal conducts best. That polarisation's ε₁ first rises through zero at 1.13 eV, but with an ε₂ of 20 that is too damped to count as a plasmon. The lowest zero that is sharp, or has little loss, is the plasmon at 13.41 eV.", "Up to 8 eV, the mean ε₂ of the transitions between bands has a local peak of 37 at 2.0 eV. For light polarised across c, the ε₂ of the transitions between bands is already over 1 at 0.3 eV, the lowest energy that is looked at, so no onset is given. A clear window, in which it stays under 1 just above the plasmon, is looked for only where the plasmon lies under 5 eV.", "Between 0.5 and 5 eV, a small sphere of it in water absorbs with its most prominent peak at 1.22 eV, where its cross-section for each volume is 5.6 μm² per μm³ and ε is 3.3 + 17i for the polarisation that absorbs most. By 5 eV that cross-section has risen further, to 84. The sphere's plasmon needs ε₁ near −3.5 and a small ε₂.", "From 2.12 eV to 2.98 eV, ε₁ is negative for one polarisation and positive for another, and that is the widest of several such stretches. But to count as hyperbolic it has to be larger in size than ε₂ in both, and no such range is 0.05 eV wide. Within that stretch it comes nearest at 2.84 eV, where ε is −5.0 + 23i across c and 1.6 + 25i along c.", "The remaining notes are on the crystal's structure and ground state.", "Learned potentials relaxed some other structures of this formula and put them higher, and DFT didn't calculate them, so one may still be lower."]}, "run_times": {"this_property": ["r²SCAN single point with independent-particle optics (10 atoms, 392 k-points, 72 empty bands, k·p interpolation between the k-points): 32 min on 4 vCPUs (AMD EPYC)."]}}